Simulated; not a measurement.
{"formula": "TbNbO4", "space_group": "C2/c", "property": "elastic stiffness", "method": {"name": "r²SCAN, from the stresses under strains of about 1% with the atoms relaxed, at 0 K", "program": "our DFT code", "known_error": "In our tests of r²SCAN on semiconductors and insulators without moments, the bulk modulus was typically 6% from the measured one (167 crystals), and the shear modulus 4%, mostly too high (57)."}, "notes": ["The constants are the independent ones, in Voigt's notation, with x along a and y in the plane of a and b.", "The first three moduli are a polycrystal's, as Hill's means of Reuss's and Voigt's bounds, and they give the sound speeds and the Debye temperature. The hydrostatic bulk modulus is a single crystal's, in the limit of zero pressure. The minimum conductivity is Cahill's estimate of what vibrations alone would carry in the same solid fully disordered, at high temperature, and isn't the crystal's.", "An elastically stable crystal can still have unstable vibrations.", "With 4f held in the core, any softening from those electrons' order or their response to a strain is left out. In our tests on 19 such crystals of trivalent lanthanides, eight of them elements, the bulk modulus was typically 4% from the measured one.", "The remaining notes are on the crystal's structure and ground state.", "Tb is calculated as trivalent, with its 4f electrons held in the core, so their moment and levels are left out. Its PAW file is pslibrary's, regenerated with an added f projector that was set by agreement with VASP.", "Tb's filled 4f level can really lie above the anions' bands, and narrow the gap greatly.", "The gap in r²SCAN is usually too narrow, unless a real 4f level lies inside it."], "structure": {"cell": {"a": 7.106, "b": 11.018, "c": 5.104, "beta": 131.81}, "sites": [["Tb", "4e", 0, 0.1284, 0.25], ["Nb", "4e", 0, 0.6081, 0.25], ["O", "8f", 0.1593, 0.2898, 0.6612], ["O", "8f", 0.2466, 0.4675, 0.1997]], "relaxed_in": "r²SCAN", "starting_structure": "a calculated one from the Materials Project"}, "values": {"bulk_modulus_GPa": 153, "shear_modulus_GPa": 63.3, "young_modulus_GPa": 167, "poisson_ratio": 0.32, "elastically_stable": true, "elastic_constants_GPa": {"C11": 234, "C12": 76.1, "C13": 154, "C22": 234, "C23": 95.8, "C33": 283, "C44": 59.2, "C55": 82.6, "C66": 55.2, "C15": 30.0, "C25": -1.3, "C35": -25.9, "C46": 0.3}, "density_g_per_cm3": 7.04, "hydrostatic_bulk_modulus_GPa": 149, "bulk_modulus_bounds_GPa": [149, 156], "shear_modulus_bounds_GPa": [58.8, 67.8], "universal_anisotropy_index": 0.81, "bulk_over_shear_modulus": 2.41, "young_moduli_along_x_y_z_GPa": [125, 198, 148], "linear_compressibilities_along_x_y_z_per_TPa": [2.74, 2.98, 0.98], "longitudinal_sound_speed_km_per_s": 5.8, "transverse_sound_speed_km_per_s": 3.0, "mean_sound_speed_km_per_s": 3.36, "debye_temperature_K": 431, "minimum_lattice_thermal_conductivity_W_per_m_K": 1.2}, "ground_state": {"method": "r²SCAN", "program": "our DFT code", "energy_above_hull_meV_per_atom": 0, "magnetic_order_without_4f_moments": "none"}, "run_times": {"this_property": ["Our DFT code, r²SCAN relaxation in a fixed cell for the elastic constants, 9 runs (12 atoms, 128 k-points): from 8 s (1 step) to 18 s (5 steps) on 16 vCPUs (AMD EPYC), summing to 2.0 min."]}}